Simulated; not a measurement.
{"material": "amorphous SiO₂/largely crystalline HfO₂ with an oxide layer of 75% Sr and 25% In", "family": "dipole layers between amorphous silica and largely crystalline hafnia", "design": {"dopant": "Sr", "codopant": "In", "share": 25}, "added_cations_1e14_per_cm2": {"In": 1.81, "Sr": 5.44}, "method": "Learned potentials made this structure. NEP89 quenched the two films, and PET-MAD relaxed them, and then, with every mass set to 25 u, melted the middle of the stack at 5000 K, held it at 3200 K for 4.5 ps, cooled it to 1400 K in 9 ps and then to 100 K, and relaxed it. r²SCAN at 500 eV (PAW, Γ point, dipole correction) then relaxed it for up to 12 steps, towards 0.12 eV/Å. Atoms tagged 0 stayed where the potentials put them, and those tagged 2 moved as one body. The undoped stacks' and crystalline oxides' values were calculated beforehand in the DFT code, with the same PAW files. A threshold shift is the vacuum step of a blank, which is the same stack with a layer of HfO₂, less this stack's.", "check_against_measurements": "This method missed its check: for six elements, differences between mean shifts were 0.32 V off, where 0.25 was allowed and predicting no change gives 0.44. That supports a large change's direction, and not its size. The other quantities are unchecked. No measured shift was compared for In. Measured with Sr alone, in other stacks: the most negative of five caps of unknown dose (Kirsch et al., Applied Physics Letters, 2008), whose shifts were 0.25 to 0.6 V in size (Sivasubramani et al., VLSI Symposium 2007).", "limits": "There is no silicon channel, gate metal or fixed charge, and the layer was put at the interface by hand. The potentials have no explicit long-range electrostatics. PET-MAD's energies favour large dipoles more than r²SCAN's do, so it probably exaggerates differences between layers. The slab's free faces can set its gap. The melt's height is fixed by an assumed volume for each oxide, which the added thickness mostly repeats.", "note": "This is one small glass. Its step scatters from glass to glass by 0.6 to 1.2 V, depending on the layer, so only the mean of many is a prediction. A state's shares are as the DFT code divides it among the atoms, and another division would give other shares.", "zero_of_the_shifts": "The blank only adds HfO₂ to HfO₂, which should shift nothing, yet its vacuum step lies 0.26 ± 0.05 V from that of the stack with no layer, for an unknown cause. So the zero of these shifts is unsure by about that much, and those from the blank were mostly more negative than the measured ones.", "threshold_shift_of_all_cells_V": {"mean": -1.067, "standard_error": 0.08, "cells": 127, "mean_from_the_stack_with_no_layer": -0.805}, "r2SCAN": {"vacuum_step_hafnia_less_silica_eV": -0.565, "slab_gap_eV": 3.858, "highest_filled_state_shares": {"O": 0.93, "Si": 0.01, "Hf": 0.02, "Sr": 0.04, "In": 0.0}, "lowest_empty_state_shares": {"O": 0.62, "Si": 0.09, "Hf": 0.05, "Sr": 0.07, "In": 0.17}, "threshold_shift_V": -1.028, "largest_force_left_eV_per_angstrom": 0.113, "dopants": {"In": {"effective_coordination_number": 4.42, "oxygen_bond_angstrom": 2.106, "share_of_its_oxygens_on_Si": 0.29, "share_of_its_oxygens_on_Hf": 0.71}, "Sr": {"effective_coordination_number": 5.4, "oxygen_bond_angstrom": 2.528, "share_of_its_oxygens_on_Si": 0.61, "share_of_its_oxygens_on_Hf": 0.43}}, "Si_O_Si_bridges": 43, "oxygens_on_one_Si": 10, "O_O_bonds": 0}, "structure_from_the_learned_potentials": {"cell_angstrom": [10.5, 10.5, 29.0], "elements": "O O O Si O Si O Si O O O Si Si O Si O Si O O Si O O O Si Si O O O Si Si O Si O Si O Si O Si O Si O O Si O Si O O O O Si O O O O O O O O O O Si O Si O Si O O O O O Si O O O O O Hf O Hf Hf Hf Hf O O O O Hf O O Hf O O Hf O O Hf O O Hf O O O Hf O O O O Hf O Hf Hf O O O Hf O Hf O Hf O Hf O O Hf O O O O O O O O O O Hf Hf O Hf O Hf O O Hf O Sr In Sr O O O O Sr Sr O O O O Sr In Sr O", "tags": "00010110010111000001011011011100011010101001101101001010110000110101000111112111221121212222221222112111212122122211121211122221211211212212211211111111111111111", "positions_angstrom": [[5.747, 2.725, 7.626], [1.735, 3.892, 5.658], [0.318, 4.396, 7.804], [6.331, 2.944, 9.135], [6.294, 5.914, 7.486], [4.972, 2.317, 14.33], [3.01, 1.959, 10.766], [0.259, 4.372, 6.177], [9.318, 0.576, 5.396], [0.505, 3.901, 13.196], [5.131, 6.697, 5.39], [0.227, 7.649, 12.051], [1.169, 4.839, 9.128], [3.78, 3.192, 15.005], [8.843, 1.992, 6.056], [10.344, 5.91, 5.774], [7.461, 5.685, 8.588], [9.013, 8.357, 6.036], [1.593, 8.544, 7.76], [6.934, 8.247, 10.535], [6.5, 4.325, 5.435], [5.46, 8.565, 9.928], [0.42, 8.226, 10.459], [5.953, 2.95, 6.037], [1.541, 8.009, 9.295], [6.857, 7.972, 12.119], [3.918, 0.04, 8.623], [0.483, 4.482, 10.558], [1.243, 4.751, 12.045], [4.17, 9.549, 9.871], [9.634, 3.344, 5.566], [9.035, 6.769, 6.238], [1.346, 0.962, 8.428], [3.445, 3.473, 10.503], [7.945, 7.203, 14.504], [6.416, 5.857, 5.857], [9.243, 6.993, 12.144], [2.049, 9.017, 6.277], [7.014, 1.659, 9.84], [10.226, 0.905, 8.459], [7.154, 6.731, 9.814], [4.352, 7.884, 7.729], [3.193, 3.701, 6.386], [1.636, 6.395, 9.069], [7.787, 6.807, 12.908], [0.735, 9.336, 5.42], [2.925, 8.491, 10.044], [6.458, 2.75, 14.619], [9.304, 1.963, 7.625], [8.15, 0.646, 10.594], [8.743, 6.346, 7.81], [9.842, 10.011, 7.732], [2.88, 4.383, 11.755], [4.4, 3.028, 5.473], [7.81, 9.569, 10.204], [3.531, 5.275, 6.867], [5.053, 3.598, 10.037], [2.672, 4.178, 9.25], [7.236, 1.981, 5.721], [2.794, 10.474, 6.385], [9.833, 9.723, 6.132], [7.792, 6.409, 5.282], [3.616, 1.07, 12.02], [8.311, 0.978, 12.126], [3.943, 6.858, 6.493], [9.649, 0.94, 9.955], [7.516, 4.09, 8.905], [1.269, 6.366, 12.235], [2.828, 7.73, 5.68], [3.059, 2.506, 7.508], [2.815, 0.906, 7.738], [4.723, 2.047, 12.723], [9.522, 0.565, 19.332], [4.459, 6.838, 14.642], [0.158, 2.983, 17.68], [9.588, 5.983, 18.667], [0.495, 5.635, 23.287], [1.524, 5.142, 15.644], [0.253, 3.443, 15.41], [0.476, 1.898, 19.369], [2.246, 8.3, 22.182], [7.493, 5.636, 23.287], [6.924, 0.066, 18.399], [9.358, 2.136, 14.815], [7.495, 6.888, 21.704], [2.014, 0.843, 18.361], [9.244, 8.299, 22.185], [5.742, 2.475, 19.953], [7.492, 4.164, 21.899], [5.741, 3.048, 22.189], [0.493, 9.414, 21.9], [9.242, 4.488, 23.714], [7.495, 0.384, 23.293], [7.492, 1.638, 21.712], [0.813, 8.157, 17.79], [0.494, 0.383, 23.294], [5.748, 9.736, 23.715], [2.244, 4.486, 23.717], [3.072, 1.408, 16.328], [2.257, 2.705, 20.12], [7.496, 9.417, 21.896], [5.837, 7.882, 19.966], [7.673, 6.861, 19.518], [5.425, 5.143, 16.605], [5.739, 1.68, 23.666], [7.304, 4.96, 18.98], [2.242, 6.928, 23.655], [9.027, 4.158, 18.055], [5.744, 6.931, 23.657], [3.992, 5.636, 23.285], [5.724, 3.932, 18.161], [3.99, 4.163, 21.897], [9.242, 9.735, 23.718], [9.245, 1.678, 23.666], [2.443, 9.286, 18.122], [7.189, 7.524, 17.715], [5.729, 9.008, 18.089], [2.241, 1.676, 23.668], [0.516, 7.126, 19.51], [5.741, 4.49, 23.711], [3.877, 1.617, 19.561], [1.978, 5.798, 19.42], [7.189, 5.377, 12.671], [2.242, 3.046, 22.192], [0.493, 6.887, 21.702], [3.994, 6.888, 21.702], [2.246, 9.734, 23.712], [4.233, 10.245, 18.947], [9.246, 6.929, 23.659], [9.21, 8.047, 20.117], [2.234, 8.337, 20.065], [0.494, 1.636, 21.71], [7.523, 2.666, 17.85], [0.463, 8.697, 13.217], [9.242, 3.048, 22.191], [3.727, 6.637, 19.626], [3.991, 1.637, 21.71], [5.746, 8.3, 22.183], [4.685, 4.999, 19.374], [3.996, 0.383, 23.293], [3.998, 9.416, 21.899], [9.255, 3.047, 19.985], [7.748, 1.448, 19.539], [0.494, 4.163, 21.9], [3.958, 9.148, 14.312], [3.558, 5.22, 15.45], [4.382, 6.348, 9.478], [4.705, 0.91, 15.151], [5.807, 9.047, 16.1], [3.908, 7.812, 17.97], [2.584, 0.445, 13.018], [0.207, 0.616, 13.334], [8.121, 3.282, 13.033], [2.769, 9.912, 16.264], [4.201, 2.488, 17.741], [9.264, 4.701, 16.158], [4.407, 10.363, 11.252], [7.374, 0.968, 15.958], [6.262, 6.958, 15.745], [10.264, 6.937, 15.813], [1.458, 1.864, 15.42]]}, "structure_after_r2SCAN": {"cell_angstrom": [10.5, 10.5, 29.0], "elements": "O O O Si O Si O Si O O O Si Si O Si O Si O O Si O O O Si Si O O O Si Si O Si O Si O Si O Si O Si O O Si O Si O O O O Si O O O O O O O O O O Si O Si O Si O O O O O Si O O O O O Hf O Hf Hf Hf Hf O O O O Hf O O Hf O O Hf O O Hf O O Hf O O O Hf O O O O Hf O Hf Hf O O O Hf O Hf O Hf O Hf O O Hf O O O O O O O O O O Hf Hf O Hf O Hf O O Hf O Sr In Sr O O O O Sr Sr O O O O Sr In Sr O", "tags": "00010110010111000001011011011100011010101001101101001010110000110101000111112111221121212222221222112111212122122211121211122221211211212212211211111111111111111", "positions_angstrom": [[5.747, 2.725, 7.626], [1.735, 3.892, 5.658], [0.318, 4.396, 7.804], [6.331, 2.955, 9.128], [6.294, 5.914, 7.486], [5.018, 2.439, 13.99], [2.979, 1.943, 10.543], [0.259, 4.372, 6.177], [9.318, 0.576, 5.396], [0.437, 3.925, 13.016], [5.131, 6.697, 5.39], [0.198, 7.62, 11.949], [1.19, 4.859, 9.084], [3.792, 3.272, 14.647], [8.843, 1.992, 6.056], [10.344, 5.91, 5.774], [7.461, 5.685, 8.588], [9.013, 8.357, 6.036], [1.593, 8.544, 7.76], [6.952, 8.28, 10.443], [6.5, 4.325, 5.435], [5.466, 8.559, 9.874], [0.424, 8.289, 10.413], [5.953, 2.95, 6.037], [1.549, 8.017, 9.282], [6.905, 8.028, 12.025], [3.918, 0.04, 8.623], [0.47, 4.473, 10.472], [1.241, 4.765, 11.928], [4.178, 9.523, 9.828], [9.634, 3.344, 5.566], [9.035, 6.769, 6.238], [1.346, 0.962, 8.428], [3.45, 3.468, 10.426], [8.01, 7.123, 14.256], [6.416, 5.857, 5.857], [9.247, 6.9, 11.891], [2.049, 9.017, 6.277], [7.009, 1.672, 9.826], [10.226, 0.905, 8.459], [7.153, 6.759, 9.766], [4.352, 7.884, 7.729], [3.193, 3.701, 6.386], [1.63, 6.414, 9.045], [7.797, 6.762, 12.682], [0.735, 9.336, 5.42], [2.941, 8.467, 10.033], [6.496, 2.892, 14.253], [9.304, 1.963, 7.625], [8.136, 0.64, 10.561], [8.743, 6.346, 7.81], [9.842, 10.011, 7.732], [2.861, 4.349, 11.684], [4.4, 3.028, 5.473], [7.815, 9.592, 10.071], [3.531, 5.275, 6.867], [5.055, 3.632, 9.982], [2.699, 4.229, 9.193], [7.236, 1.981, 5.721], [2.794, 10.474, 6.385], [9.833, 9.723, 6.132], [7.792, 6.409, 5.282], [3.583, 1.104, 11.828], [8.259, 0.909, 12.104], [3.943, 6.858, 6.493], [9.647, 0.96, 9.953], [7.516, 4.09, 8.905], [1.297, 6.382, 12.094], [2.828, 7.73, 5.68], [3.059, 2.506, 7.508], [2.815, 0.906, 7.738], [4.69, 2.159, 12.396], [9.568, 0.65, 18.876], [4.512, 6.874, 14.225], [0.229, 3.089, 17.305], [9.635, 6.062, 18.26], [0.547, 5.721, 22.834], [1.563, 5.186, 15.296], [0.287, 3.483, 15.158], [0.534, 1.963, 18.955], [2.298, 8.386, 21.729], [7.546, 5.722, 22.834], [6.959, 0.145, 17.977], [9.387, 2.152, 14.587], [7.547, 6.974, 21.25], [2.059, 0.9, 17.928], [9.296, 8.385, 21.732], [5.789, 2.555, 19.52], [7.544, 4.25, 21.446], [5.793, 3.134, 21.736], [0.545, 9.5, 21.446], [9.294, 4.574, 23.261], [7.547, 0.47, 22.84], [7.544, 1.723, 21.258], [0.85, 8.245, 17.343], [0.546, 0.469, 22.84], [5.8, 9.822, 23.261], [2.296, 4.572, 23.264], [3.131, 1.466, 15.928], [2.314, 2.78, 19.67], [7.549, 9.503, 21.443], [5.888, 7.974, 19.526], [7.731, 6.942, 19.092], [5.441, 5.194, 16.211], [5.791, 1.766, 23.212], [7.343, 5.049, 18.553], [2.294, 7.014, 23.202], [9.056, 4.237, 17.676], [5.796, 7.017, 23.204], [4.045, 5.722, 22.832], [5.77, 3.989, 17.762], [4.042, 4.248, 21.444], [9.294, 9.821, 23.264], [9.297, 1.764, 23.212], [2.495, 9.349, 17.668], [7.232, 7.596, 17.299], [5.777, 9.085, 17.671], [2.293, 1.762, 23.215], [0.564, 7.222, 19.069], [5.793, 4.576, 23.258], [3.926, 1.68, 19.132], [2.027, 5.893, 18.958], [7.146, 5.375, 12.36], [2.294, 3.131, 21.739], [0.546, 6.973, 21.249], [4.046, 6.974, 21.249], [2.298, 9.82, 23.259], [4.276, 10.319, 18.488], [9.298, 7.015, 23.206], [9.263, 8.148, 19.667], [2.285, 8.431, 19.608], [0.546, 1.722, 21.257], [7.564, 2.741, 17.433], [0.334, 8.601, 13.186], [9.294, 3.134, 21.738], [3.776, 6.711, 19.179], [4.043, 1.723, 21.257], [5.799, 8.386, 21.73], [4.735, 5.079, 18.958], [4.048, 0.469, 22.839], [4.05, 9.502, 21.446], [9.305, 3.121, 19.555], [7.8, 1.518, 19.104], [0.546, 4.249, 21.447], [4.122, 9.199, 13.933], [3.578, 5.306, 15.103], [4.391, 6.338, 9.503], [4.799, 1.005, 14.768], [5.891, 9.118, 15.683], [3.964, 7.871, 17.508], [2.549, 0.494, 12.825], [0.207, 0.558, 13.266], [8.254, 3.351, 12.781], [2.853, 9.97, 15.821], [4.254, 2.562, 17.33], [9.277, 4.757, 15.78], [4.42, 10.348, 11.199], [7.388, 1.027, 15.541], [6.274, 6.993, 15.405], [10.308, 6.996, 15.432], [1.486, 1.891, 15.087]]}, "run_times": ["melt and quench of 2 cells with the learned potential PET-MAD, 64 runs (161 atoms): 3,834 to 8,552 s each on 4 vCPUs (AMD EPYC).", "r²SCAN relaxation, 128 runs (161 atoms): 103 to 1,333 s each on 16 vCPUs (AMD EPYC, Intel Xeon).", "HSE06 single point, 4 runs (161 atoms): 414 to 574 s each on 16 vCPUs (AMD EPYC)."]}